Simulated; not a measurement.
{"formula": "Na3BaYb2BiSb2", "space_group": "Amm2", "property": "band gap", "method": {"name": "HSE06, without phonons or spin–orbit coupling, but for the values that name the coupling", "program": "dft", "known_error": "In our tests on two compounds of divalent ytterbium, HSE06's gap without spin–orbit coupling was 0.3 and 0.85 eV narrower than the measured one."}, "notes": ["The change that spin–orbit coupling makes to the gap is from HSE06 made self-consistent with it.", "HSE06 puts ytterbium's filled 4f levels too high, so a gap that starts from them is too narrow, and far too narrow with the coupling.", "Coordinates of k are in the reciprocal axes of the conventional cell.", "The remaining notes are on the crystal's structure and ground state.", "r²SCAN binds trivalent Yb too weakly, by about 0.6 eV for each Yb atom beyond its usual error, and divalent YbCl₂ by 0.4, in our tests against measurement."], "caution": "Some of these results are doubtful; see the notes after them.", "values": {"band_gap_eV": 1.0, "gap_type": "indirect", "valence_top_at": "Γ", "conduction_bottom_at": "zone-boundary point k = (0.5, 0, 0)", "least_direct_gap_eV": 1.13, "least_direct_gap_at": "Γ", "band_gap_with_spin_orbit_eV": 0.66, "least_direct_gap_with_spin_orbit_eV": 0.79}, "structure": {"cell": {"a": 4.807, "b": 14.34, "c": 7.918}, "sites": [["Na", "2a", 0, 0, 0], ["Na", "4d", 0, 0.1208, 0.3697], ["Ba", "2b", 0.5, 0, 0.6818], ["Yb", "4e", 0.5, 0.2093, 0.0452], ["Bi", "2b", 0.5, 0, 0.2302], ["Sb", "4d", 0, 0.177, 0.7553]], "relaxed_in": "r²SCAN+rVV10", "starting_structure": "a calculated one from the Open Quantum Materials Database"}, "ground_state": {"method": "r²SCAN+rVV10", "program": "dft", "energy_above_hull_meV_per_atom": 56, "band_gap_eV": 0.0, "band_gap_with_spin_orbit_eV": 0.0, "magnetic_order": "none"}, "notes_on_the_results": {"notes": ["The structure was relaxed as a metal's, since r²SCAN+rVV10 leaves it no gap.", "In so narrow a gap the coupling may have inverted the bands, which this calculation doesn't check.", "The remaining notes are on the crystal's structure and ground state.", "r²SCAN puts ytterbium's filled 4f states too high, which often closes a gap. In that functional the crystal's electrons nearly fill whole bands, so the real one may well be a semiconductor.", "Spin–orbit coupling takes the ground state's density of states at the Fermi level from 0.26 to 1.71 per eV per atom. So large a change may come from a sharp peak, and is then unreliable."]}, "run_times": {"this_property": ["HSE06 single point with band energies, 3 runs (9 atoms): from 48 s (24 k-points, bands at 4 k-points) to 6.6 min (60 k-points, bands at 5 k-points) on 16 vCPUs, summing to 10 min.", "HSE06+SOC single point with band energies, 2 runs (9 atoms, 45 k-points): 6.8 min (bands at 2 k-points) and 16 min (bands at 5 k-points) on 32 vCPUs (Intel Xeon).", "Together these used 15 vCPU-hours."]}}